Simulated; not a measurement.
{"formula": "SbBO3", "space_group": "P-1", "property": "Bader charges", "method": {"name": "r²SCAN+rVV10, with Bader's analysis of the density", "program": "our DFT code", "known_error": "In our tests on over 100 crystals, our DFT code's and VASP's mean charges of an element differed by 0.01 e in the median, and by about 0.3 e at most, in perchlorates, where our DFT code's match a calculation with all the electrons."}, "notes": ["A Bader charge is not an oxidation state: in a salt it's usually smaller, and in an alloy it also counts how the atoms share the space.", "Our own script averages the atoms' charges, and gives any maximum of the density on a bond between two like atoms of a non-metal or metalloid to those atoms.", "The values leave out spin–orbit coupling.", "The remaining notes are on the crystal's structure and ground state.", "The gap in r²SCAN+rVV10 is typically 20 to 30% too narrow, by our tests."], "caution": "The crystal's structure or ground state is in some doubt; see the notes after the results.", "values": {"mean_charges_e": {"Sb": 2.04, "B": 2.42, "O": -1.49}, "mean_basin_volumes_Å3": {"Sb": 18.8, "B": 1.5, "O": 14.9}}, "structure": {"cell": {"a": 4.759, "b": 6.378, "c": 6.175, "alpha": 90.38, "beta": 78.74, "gamma": 46.13}, "sites": [["Sb", "2i", -0.1489, 0.3978, 0.2445], ["B", "2i", 0.2452, 0.0095, 0.788], ["O", "2i", 0.0299, 0.9985, 0.2237], ["O", "2i", 0.1091, 0.2647, 0.9069], ["O", "2i", 0.3506, 0.2282, 0.3206]], "relaxed_in": "r²SCAN+rVV10", "starting_structure": "a calculated one from the Materials Project"}, "ground_state": {"method": "r²SCAN+rVV10", "program": "our DFT code", "energy_above_hull_meV_per_atom": 54, "magnetic_order": "none"}, "notes_on_the_results": {"notes": ["The remaining notes are on the crystal's structure and ground state.", "The crystal's relaxation moved far from the starting structure.", "Another structure of this formula, one built by analogy with a form of BiBO₃, in space group P2_1/c, lies 20 meV per atom below the crystal."]}, "run_times": {"this_property": ["Our DFT code, r²SCAN+rVV10 single point with Bader charges (10 atoms, 320 k-points): 7 s on 16 vCPUs (AMD EPYC)."]}}